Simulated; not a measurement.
{"formula": "Sr3FeSn2O9", "space_group": "P-3m1", "property": "Bader charges", "method": {"name": "r²SCAN+U (U = 2.5 eV on Fe), with Bader's analysis of the density", "program": "our DFT code", "known_error": "In our tests on over 100 crystals, our DFT code's and VASP's mean charges of an element differed by 0.01 e in the median, and by about 0.3 e at most, in perchlorates, where our DFT code's match a calculation with all the electrons."}, "notes": ["Sites are numbered by element in the order of the structure's list, and are given only where an element's atoms differ by 0.05 e or more.", "A Bader charge is not an oxidation state: in a salt it's usually smaller, and in an alloy it also counts how the atoms share the space.", "Our own script averages the atoms' charges, and gives any maximum of the density on a bond between two like atoms of a non-metal or metalloid to those atoms.", "Electrons between the atoms, as in an electride, count as an atom's unless the density has a maximum there.", "The values leave out spin–orbit coupling.", "The remaining notes are on the crystal's structure and ground state.", "r²SCAN+U can choose the wrong magnetic order, or give one to a crystal that really has none."], "caution": "The crystal's structure or ground state is in some doubt; see the notes after the results.", "structure": {"cell": {"a": 5.646, "c": 6.941}, "sites": [["Sr", "1a", 0, 0, 0], ["Sr", "2d", "1/3", "2/3", 0.3413], ["Fe", "1b", 0, 0, 0.5], ["Sn", "2d", "1/3", "2/3", 0.8294], ["O", "3e", 0.5, 0, 0], ["O", "6i", 0.163, 0.837, 0.6599]], "relaxed_in": "r²SCAN+U (U = 2.5 eV on Fe)", "starting_structure": "a calculated one from the Alexandria database"}, "values": {"mean_charges_e": {"Sr": 1.64, "Fe": 2.01, "Sn": 2.6, "O": -1.35}, "charges_of_unlike_sites_e": {"O1": -1.41, "O2": -1.32}, "mean_basin_volumes_Å3": {"Sr": 16.2, "Fe": 6.8, "Sn": 9.1, "O": 13.1}}, "ground_state": {"method": "r²SCAN+U", "program": "our DFT code", "energy_above_hull_meV_per_atom": 58, "magnetic_order": "ferromagnetic", "kind_of_order_is_decided_in_this_method": false}, "notes_on_the_results": {"notes": ["The remaining notes are on the crystal's structure and ground state.", "The magnetic order is undecided, since the lowest states are too close to rank with confidence.", "The Fe ions lie on a symmetry axis and, by a rough count from the net moment, may have their d level partly filled, and no run started from a Jahn–Teller distortion that alternates from ion to ion. So r²SCAN+U could have missed a gap that needs such a distortion, or an order of the orbitals or charges.", "The ground state's Fermi level lies about 0.5 eV below a gap of about 1.6 eV, with 1 hole between them for every 15 atoms.", "The crystal comes out as a metal with its U, which suits insulators: a U favours moments, and an order of charges or orbitals that would open a gap can be missed."]}, "run_times": {"this_property": ["Our DFT code, r²SCAN+U single point with Bader charges (15 atoms, 600 k-points, spin-polarised): 41 s on 16 vCPUs (AMD EPYC)."]}}